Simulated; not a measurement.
{"formula": "Y3Au5Al6", "space_group": "Pmmn", "property": "electric field gradients and quadrupole couplings", "method": {"name": "r²SCAN", "program": "dft", "known_error": "These runs use's own PAW data, which differ from the ground state's."}, "notes": ["The gradients are for atoms at rest. Vzz is the tensor's principal value of largest size. A coupling is the size of eQVzz/h, for the isotope's tabulated quadrupole moment Q (Stone, IAEA, INDC(NDS)-0833, 2021). A site's number counts its element's sites in the structure's order.", "Spin–orbit coupling is left out, which can move the gradients at and beside Au. In our tests it moved some heavy elements' by next to nothing, and Bi's in Bi₂Se₃ by over half."], "caution": "Some of these results are doubtful; see the notes after them.", "values": {"sites": {"Y1": {"Vzz_1e21_V_per_m2": -3.12, "asymmetry": 0.79}, "Y2": {"Vzz_1e21_V_per_m2": 6.98, "asymmetry": 0.1}, "Au1": {"Vzz_1e21_V_per_m2": -7.9, "asymmetry": 0.93, "Vzz_axis": "along b", "isotope": "197Au", "quadrupole_coupling_size_MHz": 104, "highest_NQR_line_MHz": 59.2}, "Au2": {"Vzz_1e21_V_per_m2": 11.9, "asymmetry": 0.98, "isotope": "197Au", "quadrupole_coupling_size_MHz": 157, "highest_NQR_line_MHz": 90.2}, "Au3": {"Vzz_1e21_V_per_m2": 9.6, "asymmetry": 0.83, "Vzz_axis": "at 66° to its shortest bond (to Al)", "isotope": "197Au", "quadrupole_coupling_size_MHz": 127, "highest_NQR_line_MHz": 70.5}, "Al1": {"Vzz_1e21_V_per_m2": 1.25, "asymmetry": 0.17, "isotope": "27Al", "quadrupole_coupling_size_MHz": 4.43, "highest_NQR_line_MHz": 1.32}, "Al2": {"Vzz_1e21_V_per_m2": 2.6, "asymmetry": 0.07, "isotope": "27Al", "quadrupole_coupling_size_MHz": 9.21, "highest_NQR_line_MHz": 2.76}, "Al3": {"Vzz_1e21_V_per_m2": 1.8, "asymmetry": 0.98, "isotope": "27Al", "quadrupole_coupling_size_MHz": 6.37, "highest_NQR_line_MHz": 1.69}, "Al4": {"Vzz_1e21_V_per_m2": 1.54, "asymmetry": 0.09, "isotope": "27Al", "quadrupole_coupling_size_MHz": 5.46, "highest_NQR_line_MHz": 1.63}}}, "structure": {"origin_choice": 2, "cell": {"a": 4.304, "b": 12.867, "c": 9.611}, "sites": [["Y", "2a", 0.25, 0.25, 0.2499], ["Y", "4e", 0.25, 0.5545, 0.2445], ["Au", "2a", 0.25, 0.25, 0.7977], ["Au", "4e", 0.25, 0.1295, 0.5312], ["Au", "4e", 0.25, 0.5935, 0.8647], ["Al", "2b", 0.25, 0.75, 0.0356], ["Al", "2b", 0.25, 0.75, 0.4288], ["Al", "4e", 0.25, 0.0956, 0.9833], ["Al", "4e", 0.25, 0.5714, 0.5928]], "relaxed_in": "r²SCAN", "starting_structure": "a calculated one from the Alexandria database"}, "ground_state": {"method": "r²SCAN", "program": "dft", "energy_above_hull_meV_per_atom": 7, "magnetic_order": "none"}, "notes_on_the_results": {"notes": ["At Au2, a coarser mesh of k-points changes the gradient by 7%.", "By Löwdin's projections in the DFT code, Au1's d orbitals hold 9.55 electrons, and dxy + dx²−y² − (dxz + dyz)/2 − dz² is −0.01, with z along the axis of Vzz; Au2's d orbitals hold 9.54 electrons, and dxy + dx²−y² − (dxz + dyz)/2 − dz² is −0.01, with z along the axis of Vzz; Au3's d orbitals hold 9.51 electrons, and dxy + dx²−y² − (dxz + dyz)/2 − dz² is −0.03, with z along the axis of Vzz. These counts move charge from anions to cations, so they compare only between sites with like neighbours, and to about 0.03 electron. A positive imbalance makes Vzz more positive, but uneven p orbitals, which aren't counted, often outweigh it.", "The gradient at Au1, Au2 and Au3 is less sure than the known error says. Those of linear gold(I) were 11 to 38% too small, and those of square-planar gold(III) up to 1.9 mm/s off, most of all where the measured one is near zero.", "At Y1, Y2, Al1, Al2, Al3 and Al4, a coarser mesh of k-points may change the gradient by up to a quarter, or by 0.04 × 10²¹ V/m² where it is small.", "Where the asymmetry is near 1, Vzz's sign and axis say little."]}, "run_times": {"this_property": ["r²SCAN single point with electric field gradients (28 atoms, 192 k-points): 69 s on 4 vCPUs (Intel Xeon).", "r²SCAN single point with electric field gradients on a coarser k-mesh as a check (28 atoms, 120 k-points): 60 s on 4 vCPUs (Intel Xeon).", "r²SCAN single point (28 atoms, 162 k-points): 19 s on 16 vCPUs (AMD EPYC).", "Together these used 14 vCPU-minutes."]}}